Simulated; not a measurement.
{"material": "Sn(100) on RhSi(001) (FeSi structure)", "family": "metal films on silicides and a germanide", "design": {"metal": "Sn(100)", "substrate": "RhSi(001)"}, "interface": "Sn(100) on RhSi(001) (FeSi structure)", "metal_structure": "β-tin", "model": "A clean film on a clean face, at 0 K. It is strained to a common cell with at least six of its atoms to a layer, and never to a smaller one or a multiple of that, even where the two lattices match, so it usually meets the face at many different sites. The work of adhesion is the work to part them, or twice the metal's surface energy if that is less. The contact angle follows from it by the Young–Dupré equation.", "method": "r²SCAN+rVV10 with PAW at 450 eV, in the DFT code. The learned potential PET-MAD searched for the face's reconstruction and the film's placing, and DFT relaxed the lowest that it found, with the ceramic's lower half held and the film's outer layers rigid. There is no dipole correction. Each material's crystal and surface energy, and an insulator's band edges, were calculated once beforehand, and aren't among this design's timed runs.", "check_against_measurements": {"summary": "No measurement of wetting was found for these crystals, so the values are unchecked. On insulating oxides and halides, the same method's changes were 0.73 J/m² off, against 0.84 for predicting none.", "properties": {}}, "work_of_adhesion_J_per_m2": 1.19, "work_to_part_J_per_m2": 1.68, "work_to_part_before_sides_relax_J_per_m2": 2.02, "work_to_part_by_PET_MAD_J_per_m2": 1.26, "given_back_as_sides_relax_J_per_m2": {"film": 0.17, "ceramic": 0.17}, "contact_angle_degrees": 0, "metal_surface_energy_J_per_m2": 0.59, "ceramic_surface_energy_mean_of_both_faces_J_per_m2": 1.84, "first_layer_above_highest_ceramic_atom_angstrom": 2.11, "first_layer_to_nearest_ceramic_atom": {"Sn–Rh": {"least_angstrom": 2.66, "mean_angstrom": 2.91, "film_atoms": 12, "film_atoms_near_the_least": 11, "near_means_within_angstrom": 0.35}, "Sn–Si": {"least_angstrom": 2.75, "mean_angstrom": 2.98, "film_atoms": 12, "film_atoms_near_the_least": 10, "near_means_within_angstrom": 0.35}}, "in_the_top_angstrom_of_a_cell_of_the_bare_face": "2 Rh and 2 Si", "area_angstrom2": 109.2, "film_principal_strains": [0.0224, -0.0387], "angle_as_laid_between_film_shortest_in_plane_bond_and_face_shortest_repeat_degrees": 0.0, "k_mesh": [4, 2, 1], "crystals": ["RhSi is indexed in P213, with a = 4.672 Å, as DFT relaxed it. It started from the Materials Project's entry mp-1483, which PET-MAD relaxed first."], "structure_relaxed_by_PET_MAD": {"cell_angstrom": [[4.672, 4.672, 0.0], [-14.017, 9.345, 0.0], [0.0, 0.0, 30.187]], "elements": ["Rh", "Rh", "Rh", "Rh", "Rh", "Si", "Si", "Si", "Si", "Si", "Si", "Si", "Si", "Si", "Si", "Rh", "Rh", "Rh", "Rh", "Rh", "Rh", "Rh", "Rh", "Rh", "Rh", "Si", "Si", "Si", "Si", "Si", "Si", "Si", "Si", "Si", "Si", "Rh", "Rh", "Rh", "Rh", "Rh", "Rh", "Rh", "Rh", "Rh", "Rh", "Si", "Si", "Si", "Si", "Si", "Si", "Si", "Si", "Si", "Si", "Rh", "Rh", "Rh", "Rh", "Rh", "Rh", "Rh", "Rh", "Rh", "Rh", "Si", "Si", "Si", "Si", "Si", "Si", "Si", "Si", "Si", "Si", "Rh", "Rh", "Rh", "Rh", "Rh", "Sn", "Sn", "Sn", "Sn", "Sn", "Sn", "Sn", "Sn", "Sn", "Sn", "Sn", "Sn", "Sn", "Sn", "Sn", "Sn", "Sn", "Sn", "Sn", "Sn", "Sn", "Sn", "Sn", "Sn", "Sn", "Sn", "Sn", "Sn", "Sn", "Sn", "Sn", "Sn", "Sn", "Sn", "Sn", "Sn", "Sn", "Sn", "Sn", "Sn", "Sn", "Sn", "Sn", "Sn", "Sn", "Sn", "Sn", "Sn"], "positions_angstrom": [[-8.545, 10.064, 5.5], [-3.872, 5.392, 5.5], [-3.872, 10.064, 5.5], [-13.217, 10.064, 5.5], [0.8, 5.392, 5.5], [-7.764, 12.335, 5.532], [-3.092, 7.663, 5.532], [-7.764, 7.663, 5.532], [1.581, 2.99, 5.532], [-3.092, 2.99, 5.532], [-6.218, 10.1, 6.176], [-1.546, 5.428, 6.176], [-6.218, 5.428, 6.176], [-10.891, 10.1, 6.176], [3.127, 5.428, 6.176], [-10.085, 7.736, 6.316], [-0.74, 7.736, 6.316], [-5.412, 7.736, 6.316], [-10.085, 12.408, 6.316], [-0.74, 3.064, 6.316], [-12.384, 8.623, 7.76], [-3.04, 8.623, 7.76], [-7.712, 8.623, 7.76], [1.633, 3.95, 7.76], [-3.04, 3.95, 7.76], [-8.603, 10.948, 7.733], [-3.93, 6.275, 7.733], [-8.603, 6.275, 7.733], [0.742, 1.603, 7.733], [0.742, 6.275, 7.733], [-10.082, 8.608, 8.598], [-5.41, 3.935, 8.598], [-5.41, 8.608, 8.598], [3.935, 3.935, 8.598], [-0.737, 3.935, 8.598], [-6.295, 10.967, 8.622], [-1.622, 6.295, 8.622], [-6.295, 6.295, 8.622], [-10.967, 10.967, 8.622], [-1.622, 1.622, 8.622], [-8.636, 10.078, 10.067], [-3.96, 5.4, 10.063], [-3.974, 10.06, 10.059], [0.703, 0.749, 10.052], [0.71, 5.402, 10.071], [-7.745, 12.441, 10.066], [-3.082, 7.75, 10.068], [-7.748, 7.745, 10.089], [1.6, 3.091, 10.088], [-3.062, 3.081, 10.079], [-6.278, 10.075, 10.949], [-1.616, 5.423, 10.939], [-6.295, 5.424, 10.934], [-10.957, 10.111, 10.931], [3.068, 5.443, 10.962], [-10.047, 7.698, 10.968], [-0.724, 7.731, 10.945], [-5.384, 7.693, 10.986], [-10.078, 12.441, 10.95], [-0.698, 3.057, 10.996], [-12.39, 8.67, 12.343], [-3.052, 8.704, 12.408], [-7.727, 8.651, 12.407], [1.636, 4.057, 12.471], [-3.06, 3.999, 12.404], [-8.555, 11.012, 12.382], [-3.911, 6.314, 12.486], [-8.596, 6.302, 12.524], [0.773, 1.628, 12.533], [0.735, 6.308, 12.449], [-10.105, 8.684, 13.172], [-5.359, 4.046, 13.142], [-5.379, 8.678, 13.216], [4.028, 4.062, 13.229], [-0.716, 4.073, 13.215], [-6.266, 10.986, 13.375], [-1.588, 6.369, 13.334], [-6.226, 6.333, 13.441], [-10.866, 10.997, 13.272], [-1.595, 1.726, 13.41], [1.17, 7.759, 15.328], [4.173, 7.244, 15.785], [-2.529, 8.612, 15.269], [-5.373, 9.52, 15.866], [-3.811, 14.941, 15.123], [-7.066, 15.44, 15.789], [0.303, 10.663, 15.541], [3.747, 10.27, 15.842], [-2.746, 11.988, 15.727], [-5.784, 12.444, 15.808], [-8.991, 13.176, 15.871], [-11.981, 13.898, 15.301], [3.058, 10.291, 18.769], [1.556, 4.782, 18.814], [-0.018, 11.03, 18.694], [-3.074, 11.846, 18.775], [-6.27, 12.546, 18.83], [-9.385, 13.406, 18.816], [1.234, 7.819, 18.8], [-9.698, 16.407, 18.794], [-1.862, 8.62, 18.782], [-4.9, 9.415, 18.85], [-3.465, 14.836, 18.828], [-6.503, 15.604, 18.719], [0.629, 7.973, 21.754], [3.744, 7.194, 21.754], [-2.486, 8.752, 21.754], [-5.6, 9.531, 21.754], [-4.043, 14.982, 21.754], [-7.158, 15.761, 21.754], [0.629, 10.894, 21.754], [3.744, 10.115, 21.754], [-2.486, 11.672, 21.754], [-5.601, 12.451, 21.754], [-8.716, 13.23, 21.754], [-11.83, 14.008, 21.754], [2.966, 10.309, 24.687], [1.408, 4.858, 24.687], [-0.149, 11.088, 24.687], [-3.264, 11.867, 24.687], [-6.379, 12.646, 24.687], [-9.494, 13.424, 24.687], [1.408, 7.779, 24.687], [-9.494, 16.345, 24.687], [-1.707, 8.557, 24.687], [-4.822, 9.336, 24.687], [-3.264, 14.787, 24.687], [-6.379, 15.566, 24.687]]}, "structure_relaxed_by_DFT": {"cell_angstrom": [[4.672, 4.672, 0.0], [-14.017, 9.345, 0.0], [0.0, 0.0, 30.187]], "elements": ["Rh", "Rh", "Rh", "Rh", "Rh", "Si", "Si", "Si", "Si", "Si", "Si", "Si", "Si", "Si", "Si", "Rh", "Rh", "Rh", "Rh", "Rh", "Rh", "Rh", "Rh", "Rh", "Rh", "Si", "Si", "Si", "Si", "Si", "Si", "Si", "Si", "Si", "Si", "Rh", "Rh", "Rh", "Rh", "Rh", "Rh", "Rh", "Rh", "Rh", "Rh", "Si", "Si", "Si", "Si", "Si", "Si", "Si", "Si", "Si", "Si", "Rh", "Rh", "Rh", "Rh", "Rh", "Rh", "Rh", "Rh", "Rh", "Rh", "Si", "Si", "Si", "Si", "Si", "Si", "Si", "Si", "Si", "Si", "Rh", "Rh", "Rh", "Rh", "Rh", "Sn", "Sn", "Sn", "Sn", "Sn", "Sn", "Sn", "Sn", "Sn", "Sn", "Sn", "Sn", "Sn", "Sn", "Sn", "Sn", "Sn", "Sn", "Sn", "Sn", "Sn", "Sn", "Sn", "Sn", "Sn", "Sn", "Sn", "Sn", "Sn", "Sn", "Sn", "Sn", "Sn", "Sn", "Sn", "Sn", "Sn", "Sn", "Sn", "Sn", "Sn", "Sn", "Sn", "Sn", "Sn", "Sn", "Sn", "Sn"], "positions_angstrom": [[-8.545, 10.064, 5.5], [-3.872, 5.392, 5.5], [-3.872, 10.064, 5.5], [-13.217, 10.064, 5.5], [0.8, 5.392, 5.5], [-7.764, 12.335, 5.532], [-3.092, 7.663, 5.532], [-7.764, 7.663, 5.532], [1.581, 2.99, 5.532], [-3.092, 2.99, 5.532], [-6.218, 10.1, 6.176], [-1.546, 5.428, 6.176], [-6.218, 5.428, 6.176], [-10.891, 10.1, 6.176], [3.127, 5.428, 6.176], [-10.085, 7.736, 6.316], [-0.74, 7.736, 6.316], [-5.412, 7.736, 6.316], [-10.085, 12.408, 6.316], [-0.74, 3.064, 6.316], [-12.384, 8.623, 7.76], [-3.04, 8.623, 7.76], [-7.712, 8.623, 7.76], [1.633, 3.95, 7.76], [-3.04, 3.95, 7.76], [-8.603, 10.948, 7.733], [-3.93, 6.275, 7.733], [-8.603, 6.275, 7.733], [0.742, 1.603, 7.733], [0.742, 6.275, 7.733], [-10.082, 8.608, 8.598], [-5.41, 3.935, 8.598], [-5.41, 8.608, 8.598], [3.935, 3.935, 8.598], [-0.737, 3.935, 8.598], [-6.295, 10.967, 8.622], [-1.622, 6.295, 8.622], [-6.295, 6.295, 8.622], [-10.967, 10.967, 8.622], [-1.622, 1.622, 8.622], [-8.631, 10.091, 10.07], [-3.967, 5.412, 10.07], [-3.974, 10.076, 10.066], [0.697, 0.768, 10.062], [0.708, 5.413, 10.076], [-7.75, 12.438, 10.075], [-3.09, 7.749, 10.08], [-7.75, 7.751, 10.101], [1.599, 3.091, 10.105], [-3.065, 3.081, 10.092], [-6.278, 10.088, 10.952], [-1.612, 5.432, 10.937], [-6.292, 5.433, 10.929], [-10.945, 10.111, 10.918], [3.072, 5.458, 10.96], [-10.055, 7.708, 10.945], [-0.735, 7.724, 10.936], [-5.396, 7.703, 10.976], [-10.079, 12.44, 10.944], [-0.71, 3.07, 10.981], [-12.374, 8.682, 12.311], [-3.037, 8.7, 12.373], [-7.72, 8.656, 12.394], [1.649, 4.065, 12.442], [-3.036, 4.02, 12.374], [-8.55, 11.006, 12.392], [-3.913, 6.317, 12.481], [-8.594, 6.303, 12.508], [0.754, 1.63, 12.528], [0.735, 6.306, 12.441], [-10.089, 8.695, 13.155], [-5.34, 4.032, 13.122], [-5.366, 8.672, 13.204], [4.052, 4.039, 13.221], [-0.695, 4.078, 13.204], [-6.251, 10.984, 13.356], [-1.583, 6.39, 13.348], [-6.24, 6.304, 13.442], [-10.881, 11.007, 13.224], [-1.614, 1.737, 13.394], [1.092, 7.691, 15.27], [4.122, 7.19, 15.752], [-2.542, 8.741, 15.206], [-5.468, 9.506, 15.82], [-3.835, 14.922, 15.125], [-7.097, 15.442, 15.719], [0.475, 10.678, 15.4], [3.764, 10.189, 15.814], [-2.726, 11.94, 15.733], [-5.77, 12.427, 15.76], [-8.93, 13.131, 15.781], [-11.984, 13.827, 15.25], [2.963, 10.277, 18.662], [1.583, 4.791, 18.652], [-0.032, 11.059, 18.498], [-3.11, 11.866, 18.685], [-6.302, 12.521, 18.686], [-9.434, 13.422, 18.668], [1.256, 7.752, 18.6], [-9.642, 16.451, 18.677], [-1.817, 8.62, 18.492], [-4.828, 9.419, 18.729], [-3.472, 14.831, 18.636], [-6.476, 15.55, 18.593], [0.649, 7.964, 21.615], [3.764, 7.185, 21.615], [-2.466, 8.743, 21.615], [-5.58, 9.521, 21.615], [-4.023, 14.972, 21.615], [-7.138, 15.751, 21.615], [0.649, 10.884, 21.615], [3.764, 10.105, 21.615], [-2.466, 11.663, 21.615], [-5.581, 12.442, 21.615], [-8.696, 13.22, 21.615], [-11.81, 13.999, 21.615], [2.986, 10.3, 24.549], [1.428, 4.849, 24.549], [-0.129, 11.079, 24.549], [-3.244, 11.858, 24.549], [-6.359, 12.636, 24.549], [-9.474, 13.415, 24.549], [1.428, 7.769, 24.549], [-9.474, 16.335, 24.549], [-1.687, 8.548, 24.549], [-4.802, 9.327, 24.549], [-3.244, 14.778, 24.549], [-6.359, 15.557, 24.549]]}, "work_of_adhesion_is_capped": "The calculated work to part is larger than the metal's own work of cohesion, so the work of adhesion is the latter. The work to part is the interface's, and a margin of under about 0.1 J/m² doesn't settle which would break first.", "notes_on_the_results": {"warnings": ["The ceramic's top, from which the height is taken, is at its highest Rh, and 0.26 Å above the bare face's. Of the atoms in its outer 1 Å, 4 of 10 Rh have risen by 0.17 to 0.26 Å and 1 of 10 Si has sunk by 0.11 Å. The rest have kept their heights within 0.1 Å."]}, "run_times": ["search of a film's placings with PET-MAD (128 atoms): 103 s on 16 vCPUs (AMD EPYC).", "r²SCAN+rVV10 relaxation of a slab, 5 runs (48 to 128 atoms): 83 to 604 s each on 16 vCPUs (AMD EPYC, Intel Xeon)."]}